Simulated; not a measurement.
{"formula": "Nb", "space_group": "P6/mmm", "property": "Bader charges", "method": {"name": "r²SCAN, with Bader's analysis of the density", "program": "our DFT code", "known_error": "In our tests on over 100 crystals, our DFT code's and VASP's mean charges of an element differed by 0.01 e in the median, and by about 0.3 e at most, in perchlorates, where our DFT code's match a calculation with all the electrons."}, "notes": ["Sites are numbered by element in the order of the structure's list, and are given only where an element's atoms differ by 0.05 e or more.", "A Bader charge is not an oxidation state: in a salt it's usually smaller, and in an alloy it also counts how the atoms share the space.", "Our own script averages the atoms' charges, and gives any maximum of the density on a bond between two like atoms of a non-metal or metalloid to those atoms.", "Electrons between the atoms, as in an electride, count as an atom's unless the density has a maximum there."], "caution": "The crystal's structure or ground state is in some doubt; see the notes after the results.", "values": {"mean_charges_e": {"Nb": 0.0}, "charges_of_unlike_sites_e": {"Nb1": 0.16, "Nb2": -0.08}, "mean_basin_volumes_Å3": {"Nb": 18.4}}, "structure": {"cell": {"a": 4.886, "c": 2.664}, "sites": [["Nb", "1a", 0, 0, 0], ["Nb", "2d", "1/3", "2/3", 0.5]], "relaxed_in": "r²SCAN", "starting_structure": "a calculated one from the Alexandria database"}, "ground_state": {"method": "r²SCAN", "program": "our DFT code", "energy_above_hull_meV_per_atom": 189, "magnetic_order": "none"}, "notes_on_the_results": {"notes": ["The remaining notes are on the crystal's structure and ground state.", "Another structure of this formula, a measured one (COD 9008546) in space group Im-3m, lies 189 meV per atom below the crystal."]}, "run_times": {"this_property": ["Our DFT code, r²SCAN single point with Bader charges (3 atoms, 4,900 k-points): 13 s on 4 vCPUs (Intel Xeon)."]}}